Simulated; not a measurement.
{"formula": "RbNiBr3", "space_group": "P6_3/mmc", "property": "lattice thermal conductivity", "of": {"temperature_K": 300}, "method": {"name": "the phonons' Boltzmann equation with three-phonon, four-phonon and isotope scattering but none by spins, and wave-like tunnelling between branches, on forces from r²SCAN+U+rVV10", "program": "The DFT code, phono3py 4.13 and FourPhonon 1.3, with our own scripts for the force constants", "known_error": "In our tests near 300 K, some in PBEsol, crystals that were too anharmonic for this method or had imaginary modes came out at 0.3 to 4 times the measured value."}, "notes": ["Wavevectors q are in the reciprocal axes of the conventional cell.", "The remaining notes are on the crystal's structure and ground state.", "In our tests on five chlorides and bromides, the gap in r²SCAN with a U was up to 1.5 eV too narrow.", "r²SCAN+U+rVV10 can choose the wrong magnetic order, or give one to a crystal that really has none."], "caution": "Some of these results are doubtful; see the notes after them.", "structure": {"cell": {"a": 7.283, "c": 6.185}, "sites": [["Rb", "2c", "1/3", "2/3", 0.25], ["Ni", "2a", 0, 0, 0], ["Br", "6h", 0.8385, 0.677, 0.25]], "relaxed_in": "r²SCAN+U+rVV10 (U = 2.4 eV on Ni)", "starting_structure": "a measured one from the Crystallography Open Database"}, "values": {"conductivity_W_per_m_K": null}, "ground_state": {"method": "r²SCAN+U+rVV10", "program": "dft", "energy_above_hull_meV_per_atom": 0, "magnetic_order": "antiferromagnetic"}, "notes_on_the_results": {"notes": ["The conductivity isn't settled, since at 300 K the calculated widths of its phonons are on average 9.7% of their frequencies, and we trust this perturbation theory only up to 8%. The fitted force constants give no imaginary phonon.", "The solution itself came to 0.77 W/(m K), as a mean over directions. That and the figures below may be far off, and count as no values. In our tests, crystals that were too anharmonic mostly came out at 0.4 to 0.9 times their measured conductivities, but CuI at 4 times. The force constants were fitted to the forces in 34 randomly displaced supercells, with Born charges found by perturbation theory with PBEsol+U, on the crystal as relaxed in that, with a U of 6.2 eV on Ni.", "By direction, the solution came to 0.35 W/(m K) in the plane of a and b, and 1.62 along c.", "The forces are those of the antiferromagnetic state that was calculated, at 0 K. Its spins then have less symmetry than the crystal, so the fit averages the force constants over their domains, and misses the harmonic forces by 0.7%. Heat that the spins carry is left out, and so is their scattering of phonons. That scattering would lower the lattice's part, above all where the spins are disordered. In our test at 300 K, MnF₂, MnO and MnTe, and NiO and Fe₂O₃ with a U, came out at 0.7 to 1.4 times their measured conductivities, but Cr₂O₃ at 3.4 times.", "The heat capacity is 1.42 MJ/(m³ K). In displacements as large as classical thermal motion's, the cubic forces are 25% of the harmonic ones. The strongest bonds set that figure, which says little of a loosely held atom. Over all the modes, most of which carry little heat, the phonons' widths are on average 9.7% of their frequencies. Four-phonon collisions make 20% of the scattering of those that carry the heat.", "Half of the heat is carried by phonons below 59 cm⁻¹, and nine tenths below 167, in a spectrum that reaches 226 and whose widest gap runs from 135 to 147. Half is carried by free paths of over 3.7 nm, in modes that hold 4.0% of the heat capacity. Half is carried by phonons that are faster than 1.8 km/s, and half by those that live longer than 1.6 ps. These medians follow whichever modes still carry the heat, so more scattering can raise them. Those figures are of the mean over directions. In the worst one, half of the heat is carried by modes that hold 0.35% of the heat capacity, and the carriers' velocities have a median component that way of 1.4 km/s, and their lifetimes a median of 4.2 ps. In the best, those are 3.6%, 1.8 km/s and 1.5 ps.", "By frequency, in steps of 20 cm⁻¹ from zero, the shares of the heat are 27, 15, 8, 13, 13, 8, 2, 1, 8 and 3%, with 2% above 200. By branch, counted from the lowest at each wavevector, the first 6 carry 20, 12, 11, 1, 2 and 3%, and the other 24 together 51%.", "These are the 8 modes with the largest shares of the heat on this mesh of 891 wavevectors, each with its number of equivalent wavevectors, its frequency, speed and lifetime, and their joint share: branch 3 at q = (1/9, 0, 0), ×6, 17 cm⁻¹, 2.9 km/s, 14 ps, 3.4%; branch 1 at q = (2/9, 1/9, 1/11), ×24, 18 cm⁻¹, 3.2 km/s, 3.1 ps, 2.3%; branch 1 at q = (1/9, 1/9, 1/11), ×12, 17 cm⁻¹, 3.1 km/s, 4.8 ps, 2.2%; branch 3 at q = (1/9, 0, 1/11), ×12, 19 cm⁻¹, 2.4 km/s, 7.4 ps, 2.1%; branch 2 at q = (1/9, 0, 0), ×6, 10 cm⁻¹, 1.6 km/s, 27 ps, 2.1%; branch 1 at q = (1/3, 1/9, 1/11), ×24, 19 cm⁻¹, 3.4 km/s, 2.4 ps, 1.9%; branch 1 at q = (2/9, 0, 1/11), ×12, 17 cm⁻¹, 3.1 km/s, 4.6 ps, 1.8%; branch 1 at q = (1/9, 0, 1/11), ×12, 10 cm⁻¹, 1.6 km/s, 9.8 ps, 1.2%. The modes nearest Γ also stand for the longer waves that the mesh misses, so their shares, and those of the lowest frequencies, depend on the mesh. The four-phonon rates are sampled at random, so the lifetime and share of a mode that is scattered mostly that way can be far off.", "It would be 30% higher without four-phonon scattering, 1% higher with one isotope of each element, and 5% lower by relaxation times, which treat every collision as resisting the flow. Tunnelling between modes gives 15% of it, or 0.12 W/(m K), which is left out of the shares of the heat above. Our own correction for the longest sound waves, which phono3py's mesh samples poorly, gives 4% of the conductivity. In grains of 100 nm, whose walls scatter every phonon, it is 0.73 W/(m K), or 95% as much. That includes 0.12 W/(m K) of tunnelling, which was calculated again with the walls' scattering added to the modes' widths. Of the heat in those grains, tunnelling aside, half is carried below 67 cm⁻¹ and nine tenths below 170, and the lowest three branches carry 41%. With tunnelling, the conductivity within such a grain is 0.32 W/(m K) along a, 0.32 along b and 1.56 along c. Tunnelling isn't calculated again for the mean values without four-phonon scattering and with one isotope of each element, but is held at 0.12 W/(m K).", "By the fitted force constants, the lowest optical mode at Γ is 31 cm⁻¹, moving the atoms mostly perpendicular to c, with 100% of its kinetic energy on Br; and the lowest mode of the waves that double the cell, at M, is 7 cm⁻¹, moving the atoms mostly along c, with 80% of its kinetic energy on Br and 18% on Ni. Under 40 cm⁻¹ the fit can be off by tens of cm⁻¹, and can hide a weak instability. A mode can be low because its atoms are heavy, so these shares needn't show which atom is held most loosely.", "At 300 K its phonons are strongly damped. Heat then also shifts their frequencies, which is left out, and can change the value by a third or more.", "In its harmonic spectrum, by frozen waves, a mode at Γ or on the zone's boundary is too soft, beside the calculation's noise, to be sure of its frequency or that it's real."]}, "run_times": {"this_property": ["Drawing of randomly displaced supercells: 1 s on 4 vCPUs (AMD EPYC).", "r²SCAN+U+rVV10 single point, 38 runs (spin-polarised): from 11 s (60 atoms, 2 k-points) to 2.0 min (100 atoms, 6 k-points) on 16 vCPUs (AMD EPYC), summing to 23 min.", "PBEsol+U single point (20 atoms, 18 k-points, spin-polarised): 17 s on 4 vCPUs (AMD EPYC).", "PBEsol+U single point (20 atoms, 90 k-points, spin-polarised): 14 s on 16 vCPUs (AMD EPYC).", "PBEsol+U relaxation (20 atoms, 18 k-points, spin-polarised, 5 steps): 13 s on 16 vCPUs (AMD EPYC).", "PBEsol+U single point with band energies, 2 runs (20 atoms, 90 k-points, spin-polarised): 24 s (bands at 27 k-points) and 27 s (bands at 58 k-points) on 16 vCPUs (AMD EPYC).", "PBEsol+U DFPT permittivity and Born charges with their ground state (20 atoms, 36 k-points, 144-point k-mesh for the field's response in a reduced basis, spin-polarised): 5.6 min on 16 vCPUs (AMD EPYC).", "phono3py and FourPhonon, phonon Boltzmann transport with three-phonon scattering and randomly sampled four-phonon processes, after a fit of force constants to given forces (10 atoms, 891 three-phonon q-points): 2.4 min on 16 vCPUs (AMD EPYC).", "Together these used 8.6 vCPU-hours."]}}